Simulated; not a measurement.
{"formula": "ScGa", "space_group": "Cmmm", "property": "a calculation that gave no result", "of": {"calculation": "magnetocrystalline anisotropy", "settings": {"functional": "r2SCAN", "self-consistent": false}}, "method": {"name": "magnetocrystalline anisotropy, for the crystal as relaxed in r²SCAN", "program": "dft"}, "caution": "The crystal's structure or ground state is in some doubt; see the notes after the results.", "structure": {"cell": {"a": 6.327, "b": 7.729, "c": 3.044}, "sites": [["Sc", "4i", 0, 0.2246, 0], ["Ga", "4h", 0.2892, 0, 0.5]], "relaxed_in": "r²SCAN", "starting_structure": "a calculated one from the Alexandria database"}, "ground_state": {"method": "r²SCAN", "program": "dft", "energy_above_hull_meV_per_atom": 36, "magnetic_order": "antiferromagnetic"}, "notes_on_the_results": {"notes": ["The anisotropy is not settled, since the spins' response to spin–orbit coupling could not be solved.", "The remaining notes are on the crystal's structure and ground state.", "The crystal lies 36 meV per atom above another structure of this formula, a measured one (COD 2310243) in space group Cmcm.", "DFT often gives a metal weak moments that the real one lacks, so this one's may not be real."]}, "run_times": {"this_calculation": ["r²SCAN single point with force-theorem magnetic anisotropy, stopped by an error (8 atoms, 360 k-points, spin-polarised): 27 s on 16 vCPUs (AMD EPYC)."]}}